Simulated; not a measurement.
{"formula": "Dy4MgRh", "space_group": "F-43m", "property": "orbital make-up of the electronic states", "method": {"name": "r²SCAN, with Löwdin's projections of the states", "program": "our DFT code", "known_error": "In our tests on 61 crystals, our DFT code and VASP agreed within 0.05 eV on a centre and 1 point on a share nine times in ten, but another choice of orbitals often changes a share by 10 to 60% of itself, and typically moves a centre by 0.1 eV, or by 0.3 for an early metal's d and 0.7 for a metal's p."}, "notes": ["Our DFT code projects the states on free atoms' orbitals, made orthogonal by Löwdin's method, and our own script averages over energy, so counts and shares are approximate.", "A shell's centre is the mean energy of the middle 80% of its filled states, over all its element's atoms, and its marks are the means around their 10% and 90% points. Its count includes its share of the bonds, so a formally empty shell has one too.", "Energies are from the Fermi level, and states are counted down to −12 eV, or −17 for Dy 5d. A shell may have gaps between its marks, so its centre is a mean and needn't be a level. Weight in a distant band can pull a mark far out, and the centre too.", "Densities of states are of both spins, and are converged to about 5%, except beside narrow peaks and in dips. Those at the Fermi level are averaged over about 0.1 eV, so beside a steep edge they take in its tail.", "The rest of the states lies in shells that aren't named, such as most elements' outer s, or in no orbital, as between the atoms. Most metals' empty p shells aren't projected on, so their neighbours' counts and shares take in part of that weight.", "The d shell of Dy is wide enough to take in part of the neighbours' states, so its weight in the filled states and at the Fermi level can be too high.", "The remaining notes are on the crystal's structure and ground state.", "Dy is calculated as trivalent, with its 4f electrons held in the core, so their moment and levels are left out. Its PAW file is pslibrary's, regenerated with an added f projector that was set by agreement with VASP."], "values": {"filled_shells": {"Dy 5d": {"electrons_per_atom": 2.2, "centre_eV": -1.45, "lower_mark_eV": -3.2, "upper_mark_eV": -0.2}, "Rh 4d": {"electrons_per_atom": 8.4, "centre_eV": -2.78, "lower_mark_eV": -3.3, "upper_mark_eV": -1.9}}, "states_at_the_fermi_level_per_eV_per_atom": 0.88, "mean_states_per_eV_per_atom_in_ranges_from_the_fermi_level": {"−1.5 to 0 eV": 0.71, "−0.3 to 0 eV": 0.99, "0 to 0.3 eV": 0.8, "0 to 1.5 eV": 0.93}, "shares_at_the_fermi_level_percent": {"Dy 5d": 77, "Rh 4d": 3, "the rest": 20}, "states_at_the_fermi_level_per_eV_per_atom_of_its_element": {"Dy 5d": 1.01, "Rh 4d": 0.18}}, "structure": {"cell": {"a": 13.66}, "sites": [["Dy", "16e", 0.0962, 0.0962, 0.0962], ["Dy", "24f", 0.3143, 0, 0], ["Dy", "24g", 0.5626, 0.25, 0.25], ["Mg", "16e", 0.3291, 0.3291, 0.3291], ["Rh", "16e", 0.8918, 0.8918, 0.8918]], "relaxed_in": "r²SCAN", "starting_structure": "a calculated one from the Materials Project"}, "ground_state": {"method": "r²SCAN", "program": "our DFT code", "energy_above_hull_meV_per_atom": 0, "magnetic_order_without_4f_moments": "none"}, "notes_on_the_results": {"notes": ["Within 1.5 eV of the Fermi level the density of states, per eV and atom and averaged over about 0.1 eV, is highest (1.33) at +0.80 eV. It stays above half of that from −0.68 to +1.13 eV. Within 1.5 eV of the Fermi level it is lowest (0.41) at −1.20 eV."]}, "run_times": {"this_property": ["Our DFT code, r²SCAN single point with density of states (24 atoms, 5×5×5 k-mesh, 9×9×9 k-mesh for the density of states): 93 s on 16 vCPUs (AMD EPYC)."]}}